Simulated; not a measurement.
{"formula": "SrS3", "space_group": "P-42_1m", "property": "point defect", "of": {"defect": "F on S's site", "site": ["S", "4e", 0.1846, 0.6846, 0.4734]}, "method": {"name": "r²SCAN supercell at one k-point, searched from several starting structures in PBEsol, corrected for its size, and set against HSE06's band edges", "program": "VASP 6.6.1, with our DFT code for the band edges and the permittivity, and pydefect 0.10.1 for the correction", "known_error": "Twenty donors' levels were 0.15 eV from measured ones on average, but the seven deeper than 0.1 eV were 0.4 off and the worst 1.4; formation energies were 0.5 eV off for Schottky and Frenkel pairs, nearly all in halides, and a like calculation of neutral oxygen vacancies was 0.8 eV off."}, "notes": ["Charges from +1 to −1 were calculated, in a supercell of 48 atoms whose images lie 9.5 Å apart. There, at one mean-value k-point, away from Γ, VASP relaxed eleven defect structures with PBEsol, and then, with r²SCAN, the best at each charge that the defect held. A relaxation stops, often at its first step in the second functional, once it is predicted to gain under 4 meV more in the first or 8 meV in the second, and that gain is counted. One that runs out of steps may have up to 50 meV left. The size correction (after Kumagai and Oba) uses a static permittivity of 11.3 to 14.2 by axis. Of two sites it is on the one that is lowest at a charge of +1, by 1.21 eV in PBEsol. Its other charges were started only there, and on another site its levels may differ.", "The remaining notes are on the crystal's structure and ground state.", "The gap in r²SCAN is typically 20 to 30% too narrow, by our tests."], "caution": "Some of these results are doubtful; see the notes after them.", "values": {"host_band_gap_eV": 2.59, "stable_charges": [1, 0, -1], "transition_levels": [{"charges": "+1/0", "above_valence_band_eV": 0.45, "below_conduction_band_eV": 2.14}, {"charges": "0/-1", "above_valence_band_eV": 0.92, "below_conduction_band_eV": 1.66}], "formation_energy_with_fermi_level_at_valence_band_top_eV": {"+1": 1.14, "0": 1.59, "-1": 2.51}, "formation_energy_with_fermi_level_in_mid_gap_eV": 1.22, "growth_for_these_energies": {"favours_the_defect": "most", "chemical_potentials_from_elements_at_0_K_eV": {"F": -3.9, "S": 0.0}, "in_equilibrium_with": ["the phases into which the crystal would decompose, in its place", "elemental S", "solid SrS from the Materials Project", "solid SrF₂ from the Materials Project"]}, "unpaired_electrons": {"+1": 0, "0": 1, "-1": 0}, "capture_of_a_carrier": {"charge_before": 0, "captures": "electron", "zero_phonon_line_eV": 1.67, "relaxation_energy_eV": 0.69, "mean_phonon_energy_meV": null, "huang_rhys_factor": null, "classical_barrier_to_nonradiative_capture_eV": null, "emission_peak_if_radiative_eV": 0.97, "emission_width_at_300_K_eV": 0.47}}, "structure": {"cell": {"a": 6.752, "c": 3.961}, "sites": [["Sr", "2a", 0, 0, 0], ["S", "2c", 0, 0.5, 0.1936], ["S", "4e", 0.1846, 0.6846, 0.4734]], "relaxed_in": "r²SCAN", "starting_structure": "a calculated one from the Materials Cloud three-dimensional crystals database, as copied in the data set Massive Atomic Diversity"}, "ground_state": {"method": "r²SCAN", "program": "our DFT code", "energy_above_hull_meV_per_atom": 40, "magnetic_order": "none"}, "notes_on_the_results": {"notes": ["Aligned by the mean electrostatic potential, HSE06's valence-band top lies 0.45 eV below r²SCAN's, and its conduction-band bottom 0.25 eV above r²SCAN's, whose gap is 1.89 eV with the supercell's settings. Unless it is said below, a deep level stays put while those edges move, so its depth changes by that edge's shift.", "At a charge of +1, it has 2 Sr at 2.41 Å and 1 S at 2.68 Å, where S had 1 S at 2.08 Å, and lies 0.8 Å off the site, and one S atom has moved 0.8 Å away from the defect's site. At a charge of 0, with one unpaired electron and 75% of the atoms' spin on two S, it has 2 Sr at 2.38 Å and 1 S at 2.66 Å, where S had 1 S at 2.08 Å, and lies 0.9 Å off the site. At a charge of −1, it has 2 Sr at 2.37 Å and 1 S at 2.75 Å, where S had 1 S at 2.08 Å (of which 1 S is now 3.16 Å away), and lies 1.2 Å off the site.", "These energies put the crystal 40 meV per atom above its competing phases of other formulas, so it is taken as level with them, which narrows the chemical potentials' range or fixes them.", "At a charge of 0 the defect can capture an electron from the conduction-band bottom, which frees 1.67 eV. The atoms then rearrange, by 11.5 amu^½ Å in mass-weighted distance, and give 0.69 eV to phonons, so the emission peaks at 0.97 eV. Of that relaxation, 0.19 eV is the correction for the cell's size, mostly for the ions' polarisation beyond it. The motion and its forces are only those within the cell. An atom moves by 1.5 Å or more, so that distance is too long if a like site lies nearer. By the forces that set off that motion, the phonons' mean energy is 27 meV, and so the Huang–Rhys factor is 26. That makes the band 0.32 eV wide at half its height in the cold, and 0.47 eV at 300 K. The two states' parabolas cross 0.34 eV up, which is the classical barrier to capture without light. Any error in HSE06's gap passes into these energies. One pair of parabolas doesn't describe so long a move, so the phonons' energy, the Huang–Rhys factor and the barrier can't be trusted. The electron is taken from its band's edge, though by this method it first traps itself in this crystal, by 0.47 eV, which would lower the zero-phonon line by as much. In our tests in GaN, this method's emission peaks were 0.15 to 0.9 eV too low.", "F₂ is taken as no richer than at 1000 K and 1 bar, and all else is at 0 K. With the Fermi level less than 0.07 eV below the conduction-band bottom its energy is below zero, so it would form until it had pushed the Fermi level back.", "The level (+1/0) lies inside r²SCAN's own valence band, and would leave the gap if it moved with that edge to HSE06's. Only the nearest neighbours are listed, so longer bonds may be left out. HSE06 often makes so wide a gap too narrow, by a few tenths of an eV or, in the widest, by over 2 eV, so levels may lie further from one edge or both than is given, and one just inside the true gap may be missed. The edges' error also passes into the formation energies of charged states, and of those with a shallow or localised carrier.", "The remaining notes are on the crystal's structure and ground state.", "Another structure of this formula, one from the Materials Project in space group Aea2, lies 7 meV per atom below the crystal."]}, "run_times": {"this_property": ["Our DFT code, r²SCAN single point (8 atoms, 48 k-points): 5 s on 4 vCPUs (AMD EPYC).", "Our DFT code, HSE06 single point with band energies (8 atoms, 54 k-points, bands at 3 k-points): 29 s on 16 vCPUs (AMD EPYC).", "Our DFT code, r²SCAN single point with band energies (8 atoms, 108 k-points, bands at 4 k-points): 8 s on 4 vCPUs (AMD EPYC).", "Our DFT code, r²SCAN DFPT Γ-point phonons, permittivity and Born charges with their ground state (8 atoms, 80 k-points, further k-points of its own for the field's response): 18 s on 16 vCPUs (AMD EPYC).", "pydefect, finite-size charge corrections, 12 runs: 2 to 3 s each on 4 vCPUs, summing to 25 s.", "Its runs, timed or not, include those on the perfect crystal, and any on an element, but not those behind its hull of competing phases."]}}